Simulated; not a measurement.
{"formula": "Eu3Sb4S9", "space_group": "Pnma", "property": "the f ion's valence, multiplet and levels, and the gap that they leave", "method": {"name": "the Hubbard-I limit, starting from the crystal as relaxed in r²SCAN", "program": "Elk 10.2.4; Quantum ESPRESSO 7.5 for the free ion's tabulated level and orbital", "run_in": "PBEsol", "as_run": ["Hubbard-I limit, from all-electron PBEsol without spin in Elk, with Eu's 4f electrons held in its core. The model omits their mixing with the bands, and their crystal field. The count is changed on every Eu at once, so a dilute one's levels may differ."], "by_quantity": ["band gap: PBEsol with Hubbard-I f levels; probably, if the other bands' is wider than in PBEsol", "effective moment of the f ion: the free ion's multiplets, at 300 K", "valence of the f ion: Hubbard-I limit"], "in_general": "All-electron PBEsol holds the f electrons in the core. Half an electron more or fewer gives the energy to gain or lose one. The free ion's multiplets are added, scaled to the lanthanides' measured spectra and ionisation energies (NIST). Mixing, crystal field and relaxation are left out. The loss energy is within 0.4 eV of EuO's and Ce₂O₃'s measured gaps, the gain energy 1 eV under Eu₂O₃'s (arXiv:1203.6771, cond-mat/0503667). Elk gives the crystal's levels, Quantum ESPRESSO the free ion's level and orbital, and TRIQS its multiplets. Our own scripts integrate the orbital's repulsion, add these up and choose the valence.", "caveats": ["The ground state's runs didn't search the filling of the open d or f shell, so a state of lower energy, perhaps with a gap, may have been missed.", "The f level, and any gap that it sets, moves by about 0.3 eV with the size of the sphere in which the f electrons are held."]}, "notes": ["Hubbard-I limit, from all-electron PBEsol without spin in Elk, with Eu's 4f electrons held in its core. The model omits their mixing with the bands, and their crystal field. The count is changed on every Eu at once, so a dilute one's levels may differ.", "The free ion's ground multiplet is ⁸S7/2, with g = 1.99 and a saturated moment of 7.0 μB, and the next lies 3.2 eV higher. Its effective moment at 300 K is 7.9 μB."], "structure": {"cell": {"a": 16.271, "b": 4.006, "c": 24.175}, "sites": [["Eu", "4c", 0.0534, 0.25, 0.2321], ["Eu", "4c", 0.1234, 0.25, 0.0559], ["Eu", "4c", 0.3239, 0.25, 0.1769], ["Sb", "4c", 0.0931, 0.25, 0.8981], ["Sb", "4c", 0.1633, 0.25, 0.5106], ["Sb", "4c", 0.2538, 0.25, 0.8208], ["Sb", "4c", 0.4699, 0.25, 0.8886], ["S", "4c", 0.0425, 0.25, 0.7007], ["S", "4c", 0.1328, 0.25, 0.3434], ["S", "4c", 0.2501, 0.25, 0.5934], ["S", "4c", 0.2571, 0.25, 0.9696], ["S", "4c", 0.299, 0.25, 0.7244], ["S", "4c", 0.3594, 0.25, 0.3023], ["S", "4c", 0.4355, 0.25, 0.0759], ["S", "4c", 0.4373, 0.25, 0.4644], ["S", "4c", 0.4515, 0.25, 0.6365]], "relaxed_in": "r²SCAN", "starting_structure": "a measured one from the Crystallography Open Database"}, "values": {"f_ion's_valence_in_the_Hubbard-I_limit": 2, "energy_to_lift_an_f_electron_into_the_empty_bands_in_the_Hubbard-I_limit_in_eV": 1.6, "energy_to_bring_an_electron_from_the_filled_bands_into_the_f_shell_in_the_Hubbard-I_limit_in_eV": null, "gap_in_the_Hubbard-I_limit_where_it_is_zero_or_a_4f_level_sets_it_in_eV": "1.6 (probably, if the other bands' is wider than in PBEsol)", "PBEsol_gap_of_the_bands_other_than_f_at_the_valence_in_the_Hubbard-I_limit_in_eV": 0.7, "free_f_ion's_effective_moment_at_300_K_in_μB": 7.9}, "notes_on_the_results": {"notes": ["Eu is divalent here, with seven 4f electrons. For each Eu, it would cost 1.6 eV to lift one into the empty bands. The cost of adding one to a divalent ion is too high to be calculated.", "With divalent Eu, the other bands have a gap of 0.7 eV, which PBEsol usually makes 1 to 2 eV too small. Since the other bands' true gap is wider, the smallest is probably that from 4f to the empty bands, here 1.6 eV."], "on_the_method": {"caveats": ["Since the other bands' true gap is wider, the smallest is probably that from 4f to the empty bands, here 1.6 eV."]}}, "run_times": {"this_calculation": ["Elk, PBEsol all-electron ground state with f electrons in the core, 2 runs (64 atoms): 1.8 to 3.4 h each on 32 vCPUs (AMD EPYC)."]}}